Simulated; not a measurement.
{"formula": "Ni4PtCu4", "space_group": "I4/mmm", "property": "magnetocrystalline anisotropy and orbital moments", "method": {"name": "r²SCAN with spin–orbit coupling, in the projected form, by second variation, summed by tetrahedra, without the spins' canting", "program": "dft", "known_error": "On 20 ferromagnetic metals in our tests, given their measured structures and orders, it had the measured easy direction for 16 and the anisotropy constant within a factor of two for 10, but another order can reverse its sign. r²SCAN has no unique form for spins that can tilt. On 60 random magnets with small cells, in the DFT code but with smearing, older PAW data and coarser k-meshes, the spin–orbit part in its multicollinear form, which we trust less, differed from the projected form's by a median of 21%, and had the other sign for 6."}, "notes": ["With so heavy an element, second variation can be a third off a self-consistent result.", "The anisotropy is for 0 K, and includes the dipolar energy. We haven't tested the orbital moments against measurements."], "caution": "The crystal's structure or ground state is in some doubt; see the notes after the results.", "structure": {"cell": {"a": 7.608, "c": 3.57}, "sites": [["Ni", "8h", 0.3295, 0.3295, 0], ["Pt", "2a", 0, 0, 0], ["Cu", "8i", 0.336, 0, 0]], "relaxed_in": "r²SCAN", "starting_structure": "a calculated one from the Alexandria database"}, "values": {"anisotropy_constant_MJ_per_m3": 1.6, "anisotropy_energy_meV_per_magnetic_atom": 0.26, "easy_axis": "a", "hard_axis": "b", "direction_is_clear_of_the_k_point_error": true, "orbital_moments_μB": {"spins along a": {"Ni": 0.036}, "spins along c": {"Ni": 0.05}}}, "ground_state": {"method": "r²SCAN", "program": "dft", "energy_above_hull_meV_per_atom": 81, "magnetic_order": "antiferromagnetic"}, "notes_on_the_results": {"notes": ["In the calculated order, spins are parallel out to 2.47 Å, and opposed in half of the Ni–Ni pairs at 2.59 Å and in none at 3.57 Å. The real crystal's pattern can be another.", "Spin–orbit coupling is added to the collinear state by second variation. In r²SCAN the spin moments within atomic spheres are Ni ±0.56 μB.", "The easiest direction is a. Spins along c cost 0.258 meV per magnetic atom more, and along b, the hardest, 0.581. The barrier between the first two is K = 1.60 MJ/m³, to within about 0.16 from the k-points and how they are summed. The order has less symmetry than the crystal, and these directions are for one of its domains.", "In meV per magnetic atom, the energy along c less that along a is made of +0.207 from spin–orbit coupling in second variation with smearing, +0.051 from removing the smearing and +0.000 from the dipolar fields between the atoms (without a sample's shape). Half the change in each element's spin–orbit energy is Ni −0.078, Pt +0.250, Cu −0.001. That splits what two elements cause together equally between them, and would add up to the first part if second order were exact.", "Orbital moments are means over a site's atoms, projected on orthogonalised (Löwdin) atomic orbitals, in second variation, and positive where parallel to the atom's spin.", "The dipolar part is summed over the spin density of the run without spin–orbit coupling. It leaves out each atom's field on itself, taking an atom to be all the points that lie nearest to it.", "In its projected form, r²SCAN sees the spin density only along the direction that is being tested, so a tilt of the spins away from that direction has no exchange field. Symmetry lets the spins cant when they lie along some of these directions. The projected form leaves out the energy of that canting, which can exceed the whole anisotropy, and reverse its sign.", "The finest k-mesh has 7,425 points. The directions' energies are summed on it by tetrahedra, which have no smearing but converge more slowly with the k-mesh. The density, the spin and orbital moments and the elements' shares have a Gaussian smearing of 0.1 eV. The PAW data and the cutoff, of 627 eV, are the defaults of the DFT code.", "The remaining notes are on the crystal's structure and ground state.", "DFT often gives a metal weak moments that the real one lacks, so this one's may not be real.", "In its magnetic order, a distortion shifts atoms by up to 0.01 Å, which is averaged out in the structure that is given."]}, "run_times": {"this_property": ["r²SCAN single point (18 atoms, 275 k-points, spin-polarised): 4.4 min on 8 vCPUs (Intel Xeon).", "NumPy and SciPy, dipolar sum over the spin density: 21 s on 8 vCPUs (Intel Xeon).", "r²SCAN single point with force-theorem magnetic anisotropy, continued from the converged state, 2 runs (18 atoms, 275 k-points, spin-polarised): 18 min (2,200-point k-mesh for the non-self-consistent bands) and 34 min (7,425-point k-mesh for the non-self-consistent bands) on 8 vCPUs (Intel Xeon).", "Together these used 7.5 vCPU-hours."]}}